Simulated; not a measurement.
{"formula": "Ba2TeI2", "space_group": "P-3m1", "property": "relaxed structure and formation energy", "method": {"name": "r²SCAN+rVV10", "program": "our DFT code", "known_error": "On layered crystals in our tests, it missed measured formation enthalpies by 0.08 eV per atom and volumes by 1.9% on average. Its competing phases and elements may have used any of our builds. Put on one zero, their energies agreed within 0.13 meV per atom in nine of ten, but about one magnetic run in fifty ended in another state."}, "notes": ["The values with spin–orbit coupling rest on a further run, with no atom moved. All the others leave it out. In our tests on six compounds, our DFT code and VASP differed by 0.01 eV per atom on average in the coupling's effect on the formation energy.", "The hull is built from a list of measured and predicted phases of these elements, in the same method. Most of those were relaxed by a learned potential and then loosely by DFT, which in a few left the potential's cell as it was.", "The formation energy is relative to bcc Ba, trigonal Te and solid I₂.", "Our list of phases has no other structure of this formula, so none was compared.", "The gap in r²SCAN+rVV10 is typically 20 to 30% too narrow, by our tests.", "With spin–orbit coupling a gap in r²SCAN+rVV10 is usually too narrow, so it needn't be nearer the real one than the gap without."], "values": {"formation_energy_eV_per_atom": -2.042, "energy_above_hull_meV_per_atom": 61, "cohesive_energy_eV_per_atom": 4.01, "band_gap_eV": 2.84, "gap_is_direct": false, "least_direct_gap_eV": 3.13, "density_g_per_cm3": 4.61, "volume_Å3_per_atom": 47.31, "magnetic_order": "none", "formation_energy_with_spin_orbit_eV_per_atom": -2.029, "band_gap_with_spin_orbit_eV": 2.6, "least_direct_gap_with_spin_orbit_eV": 2.93, "dimensions_of_bonding": 2, "is_polar": false, "nearest_neighbours_Å": {"Ba–I": 3.43, "Ba–Te": 3.54}, "neighbours": {"Ba": "3 I at 3.43 Å and 3 Te at 3.54 Å [BaI₃Te₃ octahedron, angles 87 to 95°]", "Te": "6 Ba at 3.54 Å", "I": "3 Ba at 3.43 Å"}, "lowest_mixture_of_other_formulas": [{"formula": "BaI2", "space_group": "Pnma", "share_of_atoms": 0.6, "formation_energy_eV_per_atom": -2.096, "structure_is_from": "the Materials Project"}, {"formula": "BaTe", "space_group": "Fm-3m", "share_of_atoms": 0.4, "formation_energy_eV_per_atom": -2.114, "structure_is_from": "the Materials Project"}], "energy_above_that_mixture_meV_per_atom": 61}, "structure": {"cell": {"a": 5.068, "c": 10.635}, "sites": [["Ba", "2d", "1/3", "2/3", 0.1873], ["Te", "1a", 0, 0, 0], ["I", "2d", "1/3", "2/3", 0.6451]], "relaxed_in": "r²SCAN+rVV10", "before_relaxation": {"source": "a calculated one from the Alexandria database", "space_group": "C2/m", "cell": {"a": 8.828, "b": 5.092, "c": 11.609, "beta": 90.65}, "sites": [["Ba", "4i", 0.3307, 0, 0.8253], ["Te", "2a", 0, 0, 0], ["I", "4i", 0.3385, 0, 0.3325]]}}, "notes_on_the_results": {"notes": ["DFT reaches this structure both by itself and after a learned potential has taken the relaxation's first steps. No distortion of lower symmetry was looked for, except any that an order of spins or orbitals brings, so the crystal may be unstable against one.", "The crystal's relaxation began in space group C2/m with 5 atoms in the primitive cell, and ended within 0.03 Å of the higher symmetry of space group P-3m1.", "Through its 3 Te and 3 I, Ba shares edges with 9 Ba, and corners with 3 Ba (Ba–Te–Ba 180°).", "The strongest bonds, judged by their lengths, form layers, and the shortest contact between those is I–I at 4.25 Å.", "The relaxed crystal is itself among the listed phases, one from Alexandria.", "No moments survive from a start with parallel spins.", "The band gap is indirect, from Γ to M. The least direct gap lies at M."]}, "run_times": {"relaxation_and_ground_state": ["The learned potential PET-MAD, first guess at the structure, which DFT may not use (5 atoms): 12 s on 4 vCPUs (AMD EPYC).", "Our DFT code, r²SCAN+rVV10 single point, 3 runs (5 atoms): from 5 s (32 k-points) to 11 s (50 k-points, spin-polarised) on 4 vCPUs (Intel Xeon), summing to 27 s.", "Our DFT code, r²SCAN+rVV10 relaxation, 3 runs (5 atoms): from 7 s (32 k-points, 2 steps) to 17 s (50 k-points, 6 steps) on 4 vCPUs (Intel Xeon), summing to 35 s.", "Our DFT code, r²SCAN+rVV10 relaxation (5 atoms, 180 k-points, 5 steps): 8 s on 16 vCPUs (AMD EPYC).", "Our DFT code, r²SCAN+rVV10 single point with band energies, 2 runs (5 atoms, 42 k-points): 8 s (bands at 33 k-points) and 30 s (bands at 90 k-points) on 4 vCPUs (Intel Xeon).", "Our DFT code, r²SCAN+rVV10+SOC single point with band energies, 2 runs (5 atoms, 32 k-points): 7 s (bands at 10 k-points) and 19 s (with a search for the band edges over many further k-points) on 16 vCPUs (Intel Xeon).", "Together these used 17 vCPU-minutes."]}}